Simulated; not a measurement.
{"formula": "Mg4Se3S", "space_group": "R3m", "property": "band gap under pressure", "method": {"name": "r²SCAN+rVV10, from cells of slightly less and more volume with the shape and atoms relaxed, at 0 K", "program": "dft", "known_error": "In our tests of r²SCAN on nine mostly stiff crystals without moments, the gap's dE/d ln V was on average 1.0 eV from the measured one and its dE/dP 7 meV per GPa, though a soft crystal's error per GPa can be many times that."}, "notes": ["The remaining notes are on the crystal's structure and ground state.", "The gap in r²SCAN+rVV10 is typically 20 to 30% too narrow, by our tests."], "caution": "The crystal's structure or ground state is in some doubt; see the notes after the results.", "values": {"gap_slope_with_pressure_meV_per_GPa": 82.1, "gap_slope_with_log_volume_eV": -4.36, "least_direct_gap_slope_with_log_volume_eV": -4.36, "hydrostatic_bulk_modulus_GPa": 53.0}, "structure": {"cell": {"a": 4.14, "c": 40.621}, "sites": [["Mg", "3a", 0, 0, 0], ["Mg", "3a", 0, 0, 0.2483], ["Mg", "3a", 0, 0, 0.4965], ["Mg", "3a", 0, 0, 0.7447], ["Se", "3a", 0, 0, 0.1851], ["Se", "3a", 0, 0, 0.4334], ["Se", "3a", 0, 0, 0.9368], ["S", "3a", 0, 0, 0.6845]], "relaxed_in": "r²SCAN+rVV10", "starting_structure": "a calculated one from the Materials Project"}, "ground_state": {"method": "r²SCAN+rVV10", "program": "dft", "energy_above_hull_meV_per_atom": 39, "band_gap_eV": 3.32, "magnetic_order": "none"}, "notes_on_the_results": {"notes": ["With 2% less and more volume (steps of 0.02 in ln V), and the shape and atoms relaxed, the pressure changes by +1.10 and −1.02 GPa, which is a bulk modulus of 53.0 GPa. Each 1% of volume changes a by 0.34% and c by 0.32%.", "The r²SCAN+rVV10 gap changes by +88 meV when squeezed and by −87 meV when stretched, so dE/d ln V is −4.36 eV and dE/dP is 82.1 meV per GPa.", "The gap stays direct, so the least direct gap has nearly the same slope.", "The remaining notes are on the crystal's structure and ground state.", "Another structure of this formula, one from Alexandria in space group Pmn2_1, lies 11 meV per atom below the crystal."]}, "run_times": {"this_property": ["r²SCAN+rVV10 relaxation in a fixed cell, 5 runs (8 atoms, 196 k-points): from 7 s (1 step) to 20 s (4 steps) on 16 vCPUs (AMD EPYC), summing to 62 s.", "r²SCAN+rVV10 single point with band energies, 3 runs (8 atoms, 64 k-points, bands at 22 k-points): 11 to 12 s each on 4 vCPUs (AMD EPYC), summing to 34 s.", "Together these used 19 vCPU-minutes."]}}